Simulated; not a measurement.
{"title": "On bare wurtzite ZnO(10-10), one Zn atom takes 2 Cl and then 1 CH₃CN", "sort": "ligand addition", "process": "A model of a step in thermal atomic layer etching. Materials and reagents are varied systematically, so this pair needn't be a known or workable etch.", "surface": "bare wurtzite ZnO(10-10). The reacting atom is one of the top Zn atoms, chosen for its low coordination. It starts with 3 O as neighbours.", "notation": "Each energy is that of its equation's right side less the left, so it's negative where energy is released. What isn't in square brackets is a gas.", "series": [{"series": "On oxides, a metal atom takes 2 Cl and then 1 CH₃CN", "what_changes": "the surface", "here": "bare wurtzite ZnO(10-10)"}, {"series": "On bare wurtzite ZnO(10-10), one Zn atom takes 2 Cl and then 1 of a neutral base", "what_changes": "the ligand", "here": "CH₃CN"}, {"series": "On bare wurtzite ZnO(10-10), one Zn atom takes 2 Cl and then one CH₃CN after another", "what_changes": "their number", "here": 1}], "method": {"slab": "The slab was cut from the bulk crystal, with 4 bilayers, of which the lowest 2 are held. Its back is bare and relaxed. For this record DFT relaxed all but the 64 held atoms of the slab's 128 (Zn₆₄O₆₄), in a periodic cell of 12.23 by 12.23 Å at 116° (1.34 nm²) that is 30 Å high.", "dft": "Plane-wave PAW DFT in our DFT code, with a cutoff of 570 eV (around which the plane waves fade out), the Γ point alone, Gaussian smearing of 0.02 eV and a dipole correction. Each gas is one molecule in a box, at the same cutoff. Structures were converged on r²SCAN+rVV10's own forces, to 0.03 eV/Å unless a doubt says otherwise, by our optimiser, in which a learned potential only chooses the next point. Each energy is then a single point with a search for lower electronic states, magnetic ones included. The values in HSE06-D3(BJ), rev-vdW-DF2, RPBE and ωB97M-V are such single points on r²SCAN+rVV10's structures, and not those methods' own minima or saddles. RPBE has no dispersion term, so can put a state that dispersion binds, as it does a large adsorbed molecule, far too high.", "search": "Each changed surface was searched with the potential PET-MAD-S 1.6, learned from r²SCAN without spin, with D3(BJ) added, in 480 to 768 relaxations from random starts, short hot dynamics, ligands placed anew, hops of anions and hops of protons. Only forms in which every ligand is whole and bonded to the reacting atom, and no other metal atom has moved by over 1.6 Å, were counted. Those counts include a deeper search, from new starts and with more moves of anions, for the surface with 2 Cl on its Zn atom and 2 H on its O atoms, the surface with 2 Cl and 1 CH₃CN on its Zn atom and 2 H on its O atoms and the surface without its Zn atom and with 2 H in its place. Some of its starts had the Cl and OH where other ligands' searches had put them. The vacancy was also searched without the limit on moves, which gained 0.1 eV at most. Molecules' shapes and spins were searched with the learned potential OrbMol-v2. DFT relaxed the lowest one or few of each, and its own lowest is given. A lower form may exist.", "crystal": "The bulk crystal is ZnO in the space group P6_3mc, relaxed in r²SCAN+rVV10, with a 7×7×4 mesh of k-points."}, "known_errors": ["This sort of step hasn't been checked against measurements on surfaces.", "A search with twice the effort and another seed led DFT to a form of one of the changed surfaces over 0.1 eV lower in 11 of 46 repeated cases (by up to 1.33 eV). Those repeats were made without any deeper search. On halides, slabs with 1.5 to 2.1 times the atoms changed 12 cases' energies by 0.076 eV on average (2.1% of their mean size), and by at most 0.22. VASP, on the same structures and where it found the same total moments, changed 26 cases' energies by 0.035 eV on average (1.3% of their mean size), and by at most 0.18. A finer k-mesh changed 24 cases' energies by 0.007 eV on average (0.2% of their mean size), and by at most 0.08.", "With two or more ligands on the atom, one search alone can miss a far lower form. ", "Molecules and crystals passed our check of the changes between like cases, against measured or tabulated enthalpies, which include the vibrations that these energies lack. r²SCAN+rVV10's mean errors, with their shares of the enthalpies' mean size, were 0.17 eV (5%) for 19 sublimations of halides, 0.10 eV (9%) for 13 gaseous dimers and adducts, 0.31 eV (33%) for 9 gas reactions that each exchange two to four F for Cl (half of it from InF₃ alone) and 0.33 eV (35%) for 4 reactions that form gaseous acetylacetonates. In the first two groups its values mostly lie above the enthalpies. On r²SCAN+rVV10's structures the four shares were 4, 8, 50 and 52% in HSE06-D3(BJ); 11, 10, 39 and 46% in rev-vdW-DF2; 43, 42, 41 and 53% in RPBE; 4, 5, 35 and 24% in ωB97M-V.", "Energies are electronic ones, extrapolated to no smearing, with no zero-point, thermal or entropy terms and no spin–orbit coupling. They hold for this slab and coverage, and the slab's size wasn't varied for this case.", "These are differences between minima. No barrier was calculated, nor any decomposition of the ligands, and each gas is the one written molecule, though some would condense or form larger ones."], "values": [{"quantity": "energy to take up the last ligand", "definition": "[the surface with 2 Cl on its Zn atom and 2 H on its O atoms] + CH₃CN → [the surface with 2 Cl and 1 CH₃CN on its Zn atom and 2 H on its O atoms]", "eV": {"r²SCAN+rVV10": -0.81, "HSE06-D3(BJ)": -0.82, "rev-vdW-DF2": -0.77, "RPBE": -0.41, "ωB97M-V": -0.75}, "agreement": "The 4 methods with dispersion agree on the sign, and span 0.07 eV, or 9% of r²SCAN+rVV10's value. RPBE, without dispersion, has the same sign as r²SCAN+rVV10."}, {"quantity": "energy for the atom to leave with its ligands", "definition": "[the surface with 2 Cl and 1 CH₃CN on its Zn atom and 2 H on its O atoms] → [the surface without its Zn atom and with 2 H in its place] + ZnCl₂(CH₃CN)", "eV": {"r²SCAN+rVV10": 3.25, "HSE06-D3(BJ)": 3.28, "rev-vdW-DF2": 2.78, "RPBE": 1.51, "ωB97M-V": 3.2}, "agreement": "The 4 methods with dispersion agree on the sign, and span 0.50 eV, or 15% of r²SCAN+rVV10's value. RPBE, without dispersion, has the same sign as r²SCAN+rVV10."}, {"quantity": "energy of the whole removal from this site", "definition": "[the starting surface] + 2 HCl + CH₃CN → [the surface without its Zn atom and with 2 H in its place] + ZnCl₂(CH₃CN)", "eV": {"r²SCAN+rVV10": -1.8, "HSE06-D3(BJ)": -1.81, "rev-vdW-DF2": -1.77, "RPBE": -1.96, "ωB97M-V": -1.85}, "agreement": "The 4 methods with dispersion agree on the sign, and span 0.08 eV, or 4% of r²SCAN+rVV10's value. RPBE, without dispersion, has the same sign as r²SCAN+rVV10."}, {"quantity": "energy of the whole removal from the bulk crystal", "definition": "[one Zn atom's share of the bulk crystal] + 2 HCl + CH₃CN → ZnCl₂(CH₃CN) + H₂O", "eV": {"r²SCAN+rVV10": -0.56, "HSE06-D3(BJ)": -0.65, "rev-vdW-DF2": -0.66, "RPBE": -1.2, "ωB97M-V": -0.6}, "agreement": "The 4 methods with dispersion agree on the sign, and span 0.10 eV, or 18% of r²SCAN+rVV10's value. RPBE, without dispersion, has the same sign as r²SCAN+rVV10."}], "notes": ["With 2 Cl, a ligand is mainly bonded to a neighbouring Zn atom.", "In the search for the surface with 2 Cl and 1 CH₃CN on its Zn atom and 2 H on its O atoms, the learned potential met a form 0.46 eV below its own lowest, in which a ligand was no longer bonded to the reacting atom, and which DFT didn't calculate. That form was passed over, so the state may be metastable.", "With 2 Cl and 1 CH₃CN, the Zn atom has moved 7.0 Å from its site, and is already partly removed."], "states": {"about": "All of these are r²SCAN+rVV10's, unless a key names another method. An atom's number is its place in the cell, and a bonded neighbour is any atom within about 1.3 times the sum of the covalent radii. A slab's gap and edges are those of the whole thin slab at its k-points, surface states and underside included, so they aren't the material's own. Where a molecule has no bound empty level, its LUMO is a state of its box. The dipole is the whole cell's, and is positive where its positive end is on top. Numbers differ from state to state. Positions are those of the reacting atom, its ligands and their bonded neighbours, or of the atoms around a vacancy, with the vacuum along +z.", "each": [{"state": "the starting surface", "formula": "Zn₆₄O₆₄", "bonded_neighbours_Å": {"Zn115": "O123 1.84, O107 1.91, O110 1.91"}, "bonds_that_tie_it_to_the_surface_Å": {"Zn115": [1.84, 1.91, 1.91]}, "bader_charges_e": {"Zn115": 1.25}, "gap_eV": {"r²SCAN+rVV10": 1.26, "HSE06-D3(BJ)": 2.55}, "band_edges_from_the_vacuum_eV": {"r²SCAN+rVV10": {"highest_filled": -5.91, "lowest_empty": -4.65}, "HSE06-D3(BJ)": {"highest_filled": -6.72, "lowest_empty": -4.17}}, "dipole_e_Å": -0.02, "positions_Å": "O107 -3.77 9.94 14.35; O110 -5.47 7.20 14.35; Zn115 -3.92 8.13 14.97; O123 -2.39 7.18 15.32"}, {"state": "the surface with 2 Cl on its Zn atom and 2 H on its O atoms", "formula": "Zn₆₄H₂O₆₄Cl₂", "other_starts_relaxed_by_dft_lie_higher_by_eV": [0.0, 0.19, 0.19], "bonded_neighbours_Å": {"Zn115": "O110 1.98, O107 2.01, O123 2.13, Cl131 2.35, Cl129 2.73", "H130": "O123 0.97", "H132": "O126 0.97"}, "bonds_that_tie_it_to_the_surface_Å": {"Zn115": [1.98, 2.01, 2.13]}, "ligands'_bonds_to_metal_atoms_Å": ["Cl: Cl129–Zn115 2.73, Cl129–Zn118 2.23", "Cl: Cl131–Zn115 2.35, Cl131–Zn116 2.36"], "rise_from_its_starting_place_Å": 0.56, "bader_charges_e": {"Zn115": 1.3, "Cl129": -0.65, "Cl131": -0.62, "sum over the ligands": -1.27}, "gap_eV": {"r²SCAN+rVV10": 1.3, "HSE06-D3(BJ)": 2.59}, "dipole_e_Å": -0.31}, {"state": "the surface with 2 Cl and 1 CH₃CN on its Zn atom and 2 H on its O atoms", "formula": "Zn₆₄C₂H₅NO₆₄Cl₂", "other_starts_relaxed_by_dft_lie_higher_by_eV": [0.02, 0.2, 0.23, 0.3, 0.4, 0.51], "bonded_neighbours_Å": {"Zn115": "O125 1.92, N133 2.00, Cl132 2.29, Cl130 2.29", "H129": "O123 0.97", "H131": "O128 0.96"}, "bonds_that_tie_it_to_the_surface_Å": {"Zn115": [1.92]}, "ligands'_bonds_to_metal_atoms_Å": ["Cl: Cl130–Zn115 2.29, Cl130–Zn120 2.34", "Cl: Cl132–Zn115 2.29, Cl132–Zn117 2.37", "CH₃CN: N133–Zn115 2.00"], "rise_from_its_starting_place_Å": 2.19, "bader_charges_e": {"Zn115": 1.27, "Cl130": -0.63, "Cl132": -0.63, "N133": -1.39, "sum over the ligands": -1.19}, "gap_eV": {"r²SCAN+rVV10": 1.3, "HSE06-D3(BJ)": 2.59}, "band_edges_from_the_vacuum_eV": {"r²SCAN+rVV10": {"highest_filled": -5.21, "lowest_empty": -3.91}, "HSE06-D3(BJ)": {"highest_filled": -6.03, "lowest_empty": -3.44}}, "dipole_e_Å": 0.52, "positions_Å": "Zn115 -5.43 1.70 17.16; Zn117 -7.47 2.70 15.28; Zn120 -3.15 0.01 15.28; O123 -2.50 7.24 15.29; O125 -5.74 1.73 15.26; O128 -1.44 -1.01 15.32; H129 -3.31 7.76 15.16; Cl130 -4.00 -0.07 17.46; H131 -1.17 -1.19 16.23; Cl132 -7.59 2.31 17.62; N133 -4.32 3.14 17.99; C134 -3.62 4.05 17.95; C135 -2.72 5.17 17.99; H136 -1.70 4.82 17.80; H137 -2.75 5.64 18.97; H138 -2.98 5.89 17.21"}, {"state": "CH₃CN", "formula": "C₂H₃N", "bader_charges_e": {"N1": -1.26}}, {"state": "the surface without its Zn atom and with 2 H in its place", "formula": "Zn₆₃H₂O₆₄", "other_starts_relaxed_by_dft_lie_higher_by_eV": [0.09, 0.2], "bonded_neighbours_Å": {"H128": "O122 0.96", "H129": "O110 0.98", "O107": "Zn115 1.88, Zn104 1.93, Zn83 1.93", "O110": "H129 0.98, Zn117 1.96, Zn103 2.04, Zn86 2.06", "O122": "H128 0.96, Zn102 1.93, Zn99 1.94"}, "gap_eV": {"r²SCAN+rVV10": 1.29, "HSE06-D3(BJ)": 2.58}, "dipole_e_Å": 0.09, "positions_Å": "O107 -3.80 9.80 14.37; O110 -5.43 7.28 14.33; O122 -2.07 6.98 15.39; H128 -2.56 7.30 16.15; H129 -4.73 7.89 14.66"}, {"state": "ZnCl₂(CH₃CN)", "formula": "ZnC₂H₃NCl₂", "bonded_neighbours_Å": {"Zn1": "N4 2.07, Cl3 2.11, Cl2 2.11"}, "bader_charges_e": {"Zn1": 1.17, "Cl2": -0.63, "Cl3": -0.63, "N4": -1.34}, "homo_lumo_gap_eV": {"r²SCAN+rVV10": 4.91, "HSE06-D3(BJ)": 5.98}, "positions_Å": "Zn1 7.36 8.07 10.04; Cl2 7.49 6.11 10.81; Cl3 6.28 9.89 10.04; N4 8.96 8.31 8.75; C5 9.86 8.42 8.05; C6 10.99 8.55 7.16; H7 11.45 7.57 7.00; H8 11.72 9.22 7.60; H9 10.66 8.96 6.21"}, {"state": "HCl", "formula": "HCl", "bonded_neighbours_Å": {"H1": "Cl2 1.28"}, "bader_charges_e": {"H1": 0.29, "Cl2": -0.29}}, {"state": "H₂O", "formula": "H₂O", "bonded_neighbours_Å": {"H1": "O2 0.96"}, "bader_charges_e": {"H1": 0.57, "O2": -1.14}}]}, "run_times": ["r²SCAN+rVV10 relaxation in our DFT code, with the learned potential PET-MAD choosing the steps, 18 runs (128 to 138 atoms): 30 to 165 s each on 16 vCPUs (AMD EPYC, Intel Xeon).", "r²SCAN+rVV10 single point in our DFT code, with a search for lower electronic states, 18 runs (128 to 138 atoms): 63 to 284 s each on 16 vCPUs (AMD EPYC, Intel Xeon, Intel Xeon Platinum 8375C).", "search for low forms with the learned potential PET-MAD and D3(BJ), 19 runs (129 to 156 atoms): 736 to 4,047 s each on 16 vCPUs (AMD EPYC, Intel Xeon).", "search for low forms with the learned potential PET-MAD and D3(BJ), 3 runs (128 to 129 atoms): 1,437 to 2,413 s each on 32 vCPUs (AMD EPYC).", "rev-vdW-DF2 single point in our DFT code, with a search for lower electronic states, 5 runs (128 to 138 atoms): 40 to 797 s each on 16 vCPUs (AMD EPYC, Intel Xeon).", "RPBE single point in our DFT code, with a search for lower electronic states, 5 runs (128 to 138 atoms): 31 to 68 s each on 16 vCPUs (AMD EPYC).", "HSE06-D3(BJ) single point in our DFT code, with a search for lower electronic states, 3 runs (128 to 132 atoms): 13 to 17 s each on one H200.", "ωB97M-V single point in our DFT code, with a search for lower electronic states (128 atoms): 30 s on one H100.", "ωB97M-V single point in our DFT code, with a search for lower electronic states, 3 runs (129 to 132 atoms): 30 to 36 s each on one H200.", "HSE06-D3(BJ) single point in our DFT code, with a search for lower electronic states (138 atoms): 1,222 s on 16 vCPUs (Intel Xeon).", "ωB97M-V single point in our DFT code, with a search for lower electronic states (138 atoms): 1,182 s on 16 vCPUs (AMD EPYC).", "search for a molecule's low forms with the learned potential OrbMol-v2, 4 runs (2 to 9 atoms): 8 to 16 s each on 8 vCPUs (AMD EPYC).", "r²SCAN+rVV10 relaxation of a molecule in our DFT code, with the learned potential OrbMol-v2 choosing the steps, 4 runs (2 to 9 atoms): 13 to 38 s each on 16 vCPUs (AMD EPYC, Intel Xeon).", "r²SCAN+rVV10 single point of a molecule in our DFT code, with a search for lower electronic states, 4 runs (2 to 9 atoms): 32 to 62 s each on 8 vCPUs (AMD EPYC, Intel Xeon).", "rev-vdW-DF2 single point of a molecule in our DFT code, with a search for lower electronic states, 4 runs (2 to 9 atoms): 18 to 32 s each on 8 vCPUs (AMD EPYC).", "RPBE single point of a molecule in our DFT code, with a search for lower electronic states, 4 runs (2 to 9 atoms): 9 to 20 s each on 8 vCPUs (AMD EPYC).", "HSE06-D3(BJ) single point of a molecule in our DFT code, with a search for lower electronic states, 3 runs (2 to 6 atoms): 17 to 26 s each on 8 vCPUs (AMD EPYC).", "a run of our DFT code that needed more memory (6 atoms): 226 s on 8 vCPUs (Intel Xeon).", "ωB97M-V single point of a molecule in our DFT code, with a search for lower electronic states, 2 runs (6 to 9 atoms): 77 to 621 s each on 16 vCPUs (AMD EPYC, Intel Xeon).", "HSE06-D3(BJ) single point in our DFT code, with a search for lower electronic states (129 atoms): 26 s on one H100.", "HSE06-D3(BJ) single point of a molecule in our DFT code, with a search for lower electronic states (9 atoms): 42 s on 16 vCPUs (Intel Xeon).", "ωB97M-V single point of a molecule in our DFT code, with a search for lower electronic states, 2 runs (2 to 3 atoms): 60 to 66 s each on 8 vCPUs (AMD EPYC).", "r²SCAN+rVV10 single point of the bulk crystal in our DFT code, with a search for lower electronic states (4 atoms): 4 s on 16 vCPUs (AMD EPYC).", "rev-vdW-DF2 single point of the bulk crystal in our DFT code, with a search for lower electronic states (4 atoms): 4 s on 16 vCPUs (AMD EPYC).", "RPBE single point of the bulk crystal in our DFT code, with a search for lower electronic states (4 atoms): 4 s on 16 vCPUs (AMD EPYC).", "HSE06-D3(BJ) single point of the bulk crystal in our DFT code, with a search for lower electronic states (4 atoms): 14 s on one H200.", "ωB97M-V single point of the bulk crystal in our DFT code, with a search for lower electronic states (4 atoms): 14 s on one H100."]}